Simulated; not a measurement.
{"formula": "Mo3Al2Si4", "space_group": "C2", "property": "electric field gradients and quadrupole couplings", "method": {"name": "r²SCAN", "program": "dft", "known_error": "In our tests on 74 crystals, 83 quadrupole couplings of various elements lay typically 10% from the measured ones, and within 25% four times in five, though small ones can be far off."}, "notes": ["The gradients are for atoms at rest. Vzz is the tensor's principal value of largest size. A coupling is the size of eQVzz/h, for the isotope's tabulated quadrupole moment Q (Stone, IAEA, INDC(NDS)-0833, 2021). A site's number counts its element's sites in the structure's order."], "structure": {"cell": {"a": 4.682, "b": 8.15, "c": 6.544, "beta": 90.12}, "sites": [["Mo", "2a", 0, 0, 0], ["Mo", "4c", 0.2488, 0.7456, 0.3237], ["Al", "4c", 0.2428, 0.4155, 0.3389], ["Si", "2a", 0, 0.3403, 0], ["Si", "2a", 0, 0.6576, 0], ["Si", "4c", 0.2469, 0.5824, 0.6681]], "relaxed_in": "r²SCAN", "starting_structure": "a calculated one from the Materials Project"}, "values": {"sites": {"Mo1": {"Vzz_1e21_V_per_m2": -5.7, "asymmetry": 0.49, "isotope": "95Mo", "quadrupole_coupling_size_MHz": 3.03, "highest_NQR_line_MHz": 0.872}, "Mo2": {"Vzz_1e21_V_per_m2": -5.9, "asymmetry": 0.36, "isotope": "95Mo", "quadrupole_coupling_size_MHz": 3.14, "highest_NQR_line_MHz": 0.919}, "Al": {"Vzz_1e21_V_per_m2": -1.58, "asymmetry": 0.3, "Vzz_axis": "at 77° to its shortest bond (to Si)", "isotope": "27Al", "quadrupole_coupling_size_MHz": 5.6, "highest_NQR_line_MHz": 1.65}, "Si1": {"Vzz_1e21_V_per_m2": -2.43, "asymmetry": 0.36}, "Si2": {"Vzz_1e21_V_per_m2": -3.42, "asymmetry": 0.3}, "Si3": {"Vzz_1e21_V_per_m2": -1.97, "asymmetry": 0.59}}}, "ground_state": {"method": "r²SCAN", "program": "dft", "energy_above_hull_meV_per_atom": 2, "magnetic_order": "none"}, "notes_on_the_results": {"notes": ["By Löwdin's projections, Al's p orbital along the axis of Vzz holds 0.79 electrons, and the two across it 0.70 each on average. These counts move charge from anions to cations, so they compare only between sites with like neighbours, and to about 0.03 electron. In our tests an imbalance of under 0.2 electron followed the gradient poorly.", "At Mo1, Mo2, Si1, Si2 and Si3, a coarser mesh of k-points may change the gradient by up to a quarter, or by 0.04 × 10²¹ V/m² where it is small."]}, "run_times": {"this_property": ["r²SCAN single point with electric field gradients, 2 runs (9 atoms): 16 s (1,512 k-points) and 34 s (3,000 k-points) on 16 vCPUs (AMD EPYC).", "r²SCAN single point (9 atoms, 648 k-points): 13 s on 16 vCPUs (AMD EPYC).", "Together these used 17 vCPU-minutes."]}}